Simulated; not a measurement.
{"formula": "La4InSbS9", "space_group": "P4_12_12", "property": "a calculation that gave no result", "of": "relaxed structure and ground state", "method": {"name": "SCAN", "program": "VASP 6.6.1", "in_general": "The crystal is relaxed with density functional theory in VASP, a plane-wave PAW code, using SCAN, a meta-GGA functional, with spin. DFT starts from a learned potential's guess (PET-MAD or PET-OMat) where that lies near the starting structure, and from the starting structure too where the guess goes far. A few collinear magnetic orders are tried wherever a moment survives, and the relaxation keeps the starting symmetry unless such an order lowers it. All this is at 0 K, for perfectly ordered crystals, without zero-point energy, spin–orbit coupling, a Hubbard U or long-range dispersion forces. VASP gives the energies, forces and stresses, and our own optimiser moves the atoms and the cell, with the stress corrected for the finite cutoff."}, "notes": ["Its times may leave out other runs that it had begun."], "structure": {"relaxed_in": null, "starting_structure": "a measured one from the Crystallography Open Database", "before_relaxation": {"space_group": "P4_12_12", "cell": {"a": 10.273, "c": 28.312}, "sites": [["La", "8b", 0.003, 0.2319, 0.1991], ["La", "8b", 0.0104, 0.3518, 0.0524], ["La", "8b", 0.0558, 0.729, 0.9082], ["La", "8b", 0.0597, 0.2759, 0.9116], ["In", "8b", 0.0129, 0.7966, 0.0472], ["Sb", "8b", 0.0072, 0.1386, 0.6942], ["S", "4a", 0.1834, 0.1834, 0], ["S", "4a", 0.8107, 0.8107, 0], ["S", "8b", 0.002, 0.6059, 0.0987], ["S", "8b", 0.0032, 0.4964, 0.7182], ["S", "8b", 0.0053, 0.986, 0.1022], ["S", "8b", 0.0075, 0.1763, 0.7883], ["S", "8b", 0.017, 0.8143, 0.8001], ["S", "8b", 0.1757, 0.7026, 0.6264], ["S", "8b", 0.1895, 0.2988, 0.1275], ["S", "8b", 0.194, 0.7945, 0.5035]]}}, "notes_on_the_results": {"notes": ["It was stopped before it finished."]}, "run_times": {"this_calculation": ["The learned potential PET-MAD, first guess at the structure, which DFT may not use (120 atoms): 14 s on 4 vCPUs (Intel Xeon).", "VASP, SCAN single point, unfinished (120 atoms, 4 k-points, spin-polarised, light settings): 6.0 h on 16 vCPUs (AMD EPYC).", "Together these used 96 vCPU-hours."]}}